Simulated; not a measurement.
{"formula": "Ti6Zn7", "space_group": "R-3m", "property": "Bader charges", "method": {"name": "r²SCAN, with Bader's analysis of the density", "program": "our DFT code", "known_error": "In our tests on over 100 crystals, our DFT code's and VASP's mean charges of an element differed by 0.01 e in the median, and by about 0.3 e at most, in perchlorates, where our DFT code's match a calculation with all the electrons."}, "notes": ["Sites are numbered by element in the order of the structure's list, and are given only where an element's atoms differ by 0.05 e or more.", "A Bader charge is not an oxidation state: in a salt it's usually smaller, and in an alloy it also counts how the atoms share the space.", "Our own script averages the atoms' charges, and gives any maximum of the density on a bond between two like atoms of a non-metal or metalloid to those atoms.", "Electrons between the atoms, as in an electride, count as an atom's unless the density has a maximum there.", "The remaining notes are on the crystal's structure and ground state.", "r²SCAN can give a metal moments that are too large, or that the real one lacks, and can choose the wrong order."], "caution": "The crystal's structure or ground state is in some doubt; see the notes after the results.", "structure": {"cell": {"a": 4.999, "c": 27.272}, "sites": [["Ti", "6c", 0, 0, 0.1662], ["Ti", "6c", 0, 0, 0.3508], ["Ti", "6c", 0, 0, 0.4552], ["Zn", "3a", 0, 0, 0], ["Zn", "18h", 0.1647, 0.8353, 0.7428]], "relaxed_in": "r²SCAN", "starting_structure": "a calculated one from the Open Quantum Materials Database"}, "values": {"mean_charges_e": {"Ti": 0.82, "Zn": -0.7}, "charges_of_unlike_sites_e": {"Ti1": 0.9, "Ti2": 1.07, "Ti3": 0.5, "Zn1": -0.58, "Zn2": -0.72}, "mean_basin_volumes_Å3": {"Ti": 13.7, "Zn": 16.4}}, "ground_state": {"method": "r²SCAN", "program": "our DFT code", "energy_above_hull_meV_per_atom": 17, "magnetic_order": "antiferromagnetic", "kind_of_order_is_decided_in_this_method": false}, "notes_on_the_results": {"notes": ["The remaining notes are on the crystal's structure and ground state.", "The magnetic order is undecided, since the lowest states are too close to rank with confidence."]}, "run_times": {"this_property": ["Our DFT code, r²SCAN single point with Bader charges (26 atoms, 256 k-points, spin-polarised): 96 s on 16 vCPUs (AMD EPYC)."]}}